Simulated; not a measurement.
{"formula": "K2LiAlP2", "space_group": "Ibam", "property": "Seebeck coefficient against doping and temperature", "of": {"carriers": "electrons"}, "method": {"name": "Boltzmann equation at a constant relaxation time, on r²SCAN's bands with spin–orbit coupling", "program": "The DFT code and BoltzTraP2 26.3.1", "known_error": "In our only tests with gaps over 1 eV in r²SCAN, on three oxides and TiCoSb, whose gaps reach 2.2 eV, it fell short of all 14 measured coefficients, typically by a third."}, "notes": ["BoltzTraP2 interpolated the bands from 244 k-points that symmetry leaves distinct, and misses further points near the edges by about 2 meV.", "Each mass is that of one parabolic band with as many electrons and the same conductivity or Seebeck coefficient.", "The values without an axis are for grains of all orientations side by side.", "While one sign of carrier conducts, the coefficient depends on how the relaxation time changes with energy, and not on its length. The second set of values has scattering in proportion to the density of states, which in doped crystals missed measurements by more, nearly always falling short, and sometimes had the wrong sign.", "Doping only moves the Fermi level in the static crystal's bands, which is crude at 10²¹ per cm³. Phonon drag and polarons are left out, and whether the crystal can be so doped or so heated isn't calculated.", "The remaining notes are on the crystal's structure and ground state.", "The gap in r²SCAN is typically 20 to 30% too narrow, by our tests."], "structure": {"cell": {"a": 6.145, "b": 14.741, "c": 6.092}, "sites": [["K", "8j", 0.2265, 0.1741, 0], ["Li", "4a", 0, 0, 0.25], ["Al", "4b", 0.5, 0, 0.25], ["P", "8j", 0.2207, 0.4114, 0]], "relaxed_in": "r²SCAN", "starting_structure": "a calculated one from the Materials Project"}, "values": {"net_doping_per_cm3": [1e+18, 1e+19, 1e+20, 1e+21], "seebeck_coefficient_microvolt_per_K": {"300 K": [-482, -287, -117, -61], "600 K": [-590, -393, -211, -104], "900 K": [-670, -473, -284, -136]}, "seebeck_coefficient_with_scattering_by_density_of_states_microvolt_per_K": {"300 K": [-428, -236, -76, 27], "600 K": [-517, -320, -135, 2], "900 K": [-575, -378, -186, -31]}, "seebeck_coefficient_by_axis_microvolt_per_K": {"a": {"300 K": [-479, -284, -114, -62], "600 K": [-586, -390, -208, -106], "900 K": [-670, -473, -284, -141]}, "b": {"300 K": [-482, -287, -116, -40], "600 K": [-581, -384, -199, -76], "900 K": [-650, -453, -262, -113]}, "c": {"300 K": [-484, -289, -119, -71], "600 K": [-598, -401, -220, -115], "900 K": [-682, -484, -295, -145]}}, "conductivity_over_relaxation_time_1e18_per_ohm_m_s": {"300 K": [0.048, 0.48, 4.6, 36], "600 K": [0.044, 0.43, 4.2, 32], "900 K": [0.037, 0.37, 3.6, 28]}, "conductivity_over_relaxation_time_by_axis_1e18_per_ohm_m_s": {"a": {"300 K": [0.04, 0.4, 3.7, 28], "600 K": [0.036, 0.35, 3.4, 26], "900 K": [0.03, 0.3, 2.9, 23]}, "b": {"300 K": [0.042, 0.42, 4.0, 26], "600 K": [0.037, 0.37, 3.5, 22], "900 K": [0.03, 0.29, 2.8, 19]}, "c": {"300 K": [0.062, 0.62, 6.0, 54], "600 K": [0.058, 0.58, 5.7, 49], "900 K": [0.052, 0.52, 5.1, 43]}}, "fermi_level_above_the_conduction_band_bottom_eV": {"300 K": [-0.08, -0.02, 0.08, 0.28], "600 K": [-0.22, -0.1, 0.04, 0.25], "900 K": [-0.39, -0.21, -0.02, 0.21]}, "conductivity_mass_in_electron_masses": {"300 K": [0.59, 0.59, 0.62, 0.78], "600 K": [0.65, 0.65, 0.67, 0.87], "900 K": [0.76, 0.76, 0.79, 0.99]}, "seebeck_mass_in_electron_masses": {"300 K": [0.92, 0.92, 0.94, 2.1], "600 K": [1.1, 1.1, 1.1, 1.9], "900 K": [1.3, 1.3, 1.4, 1.8]}, "highest_power_factor_over_relaxation_time_1e10_W_per_m_K2_s": {"300 K": 14, "600 K": 35, "900 K": 53}, "doping_at_that_power_factor_per_cm3": {"300 K": 1e+21, "600 K": 1e+21, "900 K": 1e+21}, "seebeck_coefficient_at_that_power_factor_microvolt_per_K": {"300 K": -61, "600 K": -104, "900 K": -136}, "with_a_coefficient_of_at_least_100_microvolt_per_K": {"highest_power_factor_over_relaxation_time_1e10_W_per_m_K2_s": {"300 K": 6.3}, "doping_at_that_power_factor_per_cm3": {"300 K": 8e+19}, "seebeck_coefficient_at_that_power_factor_microvolt_per_K": {"300 K": -131}}, "gap_of_these_bands_eV": 2.28}, "ground_state": {"method": "r²SCAN", "program": "dft", "energy_above_hull_meV_per_atom": 0, "magnetic_order": "none"}, "notes_on_the_results": {"notes": ["The bands have a gap of 2.28 eV, against a gap of 2.28 eV without spin–orbit coupling.", "Within 0.3 eV of their bottom, the conduction bands have minima at a point near k = (0, 0.99, 0.35) (2 valleys), at Γ (one valley, 0.20 eV higher) and at a point near k = (0.47, 0, 0.42) (4 valleys, 0.25 eV higher). Here k is in the reciprocal axes of the conventional cell. Valleys with a barrier of under 15 meV between them count as one.", "The highest power factor is sought among the dopings of 10¹⁷ to 10²¹ per cm³ that give the coefficient the carriers' own sign, and leave the Fermi level within 0.5 eV of the gap. At 300, 600 and 900 K it is still rising at one of those limits. At 300 K its coefficient is under 100 μV/K in size, so the carriers' own conduction of heat would leave a poor thermoelectric."]}, "run_times": {"this_property": ["r²SCAN+SOC single point with band energies, 3 runs (12 atoms, 32 k-points): from 13 s (bands at 32 k-points) to 36 s (bands at 183 k-points) on 16 vCPUs (AMD EPYC), summing to 71 s.", "BoltzTraP2, band interpolation and Boltzmann transport (12 atoms, 11 bands, 244 irreducible k-points): 6 s on 4 vCPUs (AMD EPYC).", "BoltzTraP2, band interpolation and search for valleys (12 atoms, 11 bands, 244 irreducible k-points): 3 s on 4 vCPUs (AMD EPYC).", "Together these used 20 vCPU-minutes."]}}